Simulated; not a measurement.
{"formula": "MgHfF6", "space_group": "R-3", "property": "Seebeck coefficient against doping and temperature", "of": {"carriers": "holes"}, "method": {"name": "Boltzmann equation at a constant relaxation time, on r²SCAN's bands with spin–orbit coupling", "program": "The DFT code and BoltzTraP2 26.3.1", "known_error": "In our only tests with gaps over 1 eV in r²SCAN, on three oxides and TiCoSb, whose gaps reach 2.2 eV, it fell short of all 14 measured coefficients, typically by a third."}, "notes": ["BoltzTraP2 interpolated the bands from 91 k-points that symmetry leaves distinct, and misses further points near the edges by about 1 meV.", "Each mass is that of one parabolic band with as many holes and the same conductivity or Seebeck coefficient.", "The values without an axis are for grains of all orientations side by side.", "While one sign of carrier conducts, the coefficient depends on how the relaxation time changes with energy, and not on its length. The second set of values has scattering in proportion to the density of states, which in doped crystals missed measurements by more, nearly always falling short, and sometimes had the wrong sign.", "Doping only moves the Fermi level in the static crystal's bands, which is crude at 10²¹ per cm³. Phonon drag and polarons are left out, and whether the crystal can be so doped or so heated isn't calculated.", "The remaining notes are on the crystal's structure and ground state.", "The gap of a halide in r²SCAN is typically 25 to 35% too narrow, by our tests."], "caution": "Some of these results are doubtful; see the notes after them.", "values": {"net_doping_per_cm3": [1e+18, 1e+19, 1e+20, 1e+21], "seebeck_coefficient_microvolt_per_K": {"300 K": [841, 642, 444, 248], "600 K": [890, 692, 493, 294], "900 K": [921, 723, 524, 326]}, "seebeck_coefficient_with_scattering_by_density_of_states_microvolt_per_K": {"300 K": [778, 580, 385, 211], "600 K": [864, 666, 468, 272], "900 K": [899, 701, 503, 305]}, "seebeck_coefficient_by_axis_microvolt_per_K": {"a": {"300 K": [846, 648, 449, 252], "600 K": [891, 693, 495, 295], "900 K": [921, 723, 525, 326]}, "c": {"300 K": [832, 633, 435, 241], "600 K": [887, 689, 490, 292], "900 K": [920, 722, 524, 325]}}, "conductivity_over_relaxation_time_1e18_per_ohm_m_s": {"300 K": [0.0047, 0.047, 0.47, 4.7], "600 K": [0.0042, 0.042, 0.42, 4.2], "900 K": [0.0036, 0.036, 0.36, 3.6]}, "conductivity_over_relaxation_time_by_axis_1e18_per_ohm_m_s": {"a": {"300 K": [0.0045, 0.045, 0.45, 4.6], "600 K": [0.0042, 0.042, 0.42, 4.1], "900 K": [0.0036, 0.036, 0.36, 3.5]}, "c": {"300 K": [0.005, 0.05, 0.5, 4.9], "600 K": [0.0043, 0.043, 0.43, 4.3], "900 K": [0.0037, 0.037, 0.37, 3.6]}}, "fermi_level_below_the_valence_band_top_eV": {"300 K": [-0.18, -0.12, -0.06, 0.01], "600 K": [-0.42, -0.3, -0.18, -0.05], "900 K": [-0.67, -0.49, -0.32, -0.13]}, "conductivity_mass_in_electron_masses": {"300 K": [6.0, 6.0, 6.0, 6.0], "600 K": [6.7, 6.7, 6.7, 6.7], "900 K": [7.8, 7.8, 7.8, 7.9]}, "seebeck_mass_in_electron_masses": {"300 K": [15, 15, 15, 14], "600 K": [11, 11, 11, 10], "900 K": [9.1, 9.1, 9.1, 9.0]}, "highest_power_factor_over_relaxation_time_1e10_W_per_m_K2_s": {"300 K": 29, "600 K": 36, "900 K": 38}, "doping_at_that_power_factor_per_cm3": {"300 K": 1e+21, "600 K": 1e+21, "900 K": 1e+21}, "seebeck_coefficient_at_that_power_factor_microvolt_per_K": {"300 K": 248, "600 K": 294, "900 K": 326}, "gap_of_these_bands_eV": 8.47}, "structure": {"cell": {"a": 5.497, "c": 13.787}, "sites": [["Mg", "3a", 0, 0, 0], ["Hf", "3b", 0, 0, 0.5], ["F", "18f", 0.0021, 0.4387, 0.7496]], "relaxed_in": "r²SCAN", "starting_structure": "a guess, made by putting other elements into another crystal's structure, and relaxing or resizing it with learned potentials"}, "ground_state": {"method": "r²SCAN", "program": "dft", "energy_above_hull_meV_per_atom": 0, "magnetic_order": "none"}, "notes_on_the_results": {"notes": ["The holes are so heavy that they may hop rather than move in bands, which the calculation assumes.", "The bands have a gap of 8.47 eV, against a gap of 8.52 eV without spin–orbit coupling.", "Within 0.3 eV of their top, the valence bands have maxima at Γ (one valley), at Γ (one valley, 0.02 eV lower) and at Γ (one valley, 0.13 eV lower).", "The highest power factor is sought among the dopings of 10¹⁷ to 10²¹ per cm³ that give the coefficient the carriers' own sign, and leave the Fermi level within 0.5 eV of the gap. At 300, 600 and 900 K it is still rising at one of those limits."]}, "run_times": {"this_property": ["r²SCAN+SOC single point with band energies, 2 runs (8 atoms, 98 k-points): 8 s (bands at 60 k-points) and 13 s (bands at 56 k-points) on 16 vCPUs.", "r²SCAN+SOC single point with band energies (8 atoms, 98 k-points, bands at 3 k-points): 16 s on 4 vCPUs (Intel Xeon).", "BoltzTraP2, band interpolation and Boltzmann transport (8 atoms, 13 bands, 91 irreducible k-points): 10 s on 4 vCPUs (Intel Xeon).", "BoltzTraP2, band interpolation and search for valleys (8 atoms, 13 bands, 91 irreducible k-points): 3 s on 4 vCPUs (AMD EPYC).", "Together these used 7.5 vCPU-minutes."]}}